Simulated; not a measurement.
{"formula": "GeO2", "space_group": "Fddd", "property": "refractive index and optical absorption", "method": {"name": "r²SCAN by independent particles, moved to HSE06's gap, without excitons, local fields, phonons or spin–orbit coupling", "program": "dft", "known_error": "In our tests on 54 crystals with direct gaps over 1.2 eV, it missed the refractive index measured below the gap by 3% on average, while Abbe numbers were about a quarter too high, and absorption near the edge was often only half the measured."}, "notes": ["The remaining notes are on the crystal's structure and ground state.", "The gap in r²SCAN is typically 20 to 30% too narrow, by our tests."], "values": {"refractive_index_at_long_wavelengths": 1.57, "electronic_permittivity": 2.47, "refractive_index_at_589_nm": 1.59, "refractive_index_at_589_nm_by_polarisation": {"along a": 1.58, "along b": 1.6, "along c": 1.58}, "birefringence_at_long_wavelengths": 0.017, "birefringence_at_589_nm": 0.017, "abbe_number": 51, "onset_of_direct_absorption_at_1_per_μm_eV": 6.01, "onset_above_band_gap_eV": 0.66, "onset_of_direct_absorption_at_10_per_μm_eV": 6.41, "direct_absorption_at_589_nm_per_μm": 0, "efficiency_of_an_ideal_solar_cell_0.5_μm_thick_by_direct_absorption_percent": 0.0}, "measured": ["Measured on GeO2 (P42/mnm): electronic permittivity 4.1 (in the basal plane).", "Measured on GeO2 (amorphous): refractive index 1.6.", "Measured on GeO2 (P3221): refractive index 1.695 (single crystal, at 589 nm, in the basal plane, polarizing microscope).", "Measured on GeO2 (P3121): refractive index 1.735 (at 589 nm, along c, polarizing microscope).", "Measured on GeO2 (amorphous): refractive index 1.607 (at 589 nm).", "Measured on GeO2 (phase not stated): refractive index 2.016 (at 589 nm, cation coordination 6, mean if anisotropic).", "Measured on GeO2 (α-quartz type, P3121): refractive index 1.695 (in the basal plane).", "Measured on GeO2 (hexagonal, P3121): size of the birefringence 0.04."], "structure": {"origin_choice": 2, "cell": {"a": 5.011, "b": 10.126, "c": 15.543}, "sites": [["Ge", "16g", 0.125, 0.125, 0.3126], ["O", "16c", 1, 0, 0], ["O", "16f", 0.125, 0.4465, 0.125]], "relaxed_in": "r²SCAN", "starting_structure": "a calculated one from the Alexandria database"}, "ground_state": {"method": "r²SCAN", "program": "dft", "energy_above_hull_meV_per_atom": 132, "magnetic_order": "none"}, "notes_on_the_results": {"notes": ["Every transition is moved up by 1.23 eV, which makes the least direct gap 5.36 eV, as in HSE06. That is also its band gap.", "The transition across r²SCAN's least direct gap, at Γ, is weak: its Kane energy 2|p|²/m is 0.03 eV, as a mean over polarisations (0.00 along a, 0.08 along b and 0.00 along c). The first transition at that point whose mean Kane energy is 1 eV or more lies 0.66 eV higher.", "Direct absorption that is under 1 per μm, but can still matter in a thick piece, begins at the least direct gap of 5.36 eV.", "The polarisations' onsets lie close together: their spread, from where one reaches 1 per μm to where all do, is 0.08 eV.", "Up to 12 eV, the mean ε₂, smoothed by 0.1 eV, has peaks of 2.0 at 7.7 eV and 3.0 at 11.5 eV.", "The onsets share the error of HSE06's gap. In our tests on crystals other than halides to which it gave 4 to 6 eV, HSE06 missed 14 measured band gaps by 0.4 eV on average, nearly always too narrow, and 28 edges of absorption by as much, either way.", "The remaining notes are on the crystal's structure and ground state.", "The crystal lies 132 meV per atom above another structure of this formula, one from the Materials Project in space group P4_2/mnm."]}, "run_times": {"this_property": ["HSE06 single point with band energies (12 atoms, 24 k-points, bands at 1 k-point): 13 s on 16 vCPUs (Intel Xeon).", "r²SCAN single point with independent-particle optics (12 atoms, 81 k-points, 93 bands, k·p interpolation between the k-points): 41 s on 4 vCPUs (Intel Xeon).", "r²SCAN single point with independent-particle optics (12 atoms, 81 k-points, 1 k-point for the optics, 23 empty bands): 11 s on 4 vCPUs (Intel Xeon).", "Together these used 6.9 vCPU-minutes."]}}